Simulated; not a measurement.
{"property": "capture of carriers at a defect's level", "host": "monoclinic HfO₂", "formula": "HfO2", "space_group": "P2_1/c", "defect": "Nb on a site of Hf next to a vacancy of Hf", "symbol": "Nb_Hf–v_Hf", "level": "(-1/-2)", "series": ["Capture at the levels of Nb_Hf–v_Hf in monoclinic HfO₂", "Capture at the (-1/-2) level of Nb_Hf in monoclinic HfO₂, alone and with a neighbouring defect", "Capture at the (-1/-2) level of v_Hf in monoclinic HfO₂, alone and with a neighbouring defect"], "method": "Every value is calculated by DFT, and not measured, in our plane-wave PAW DFT code. Each is under its method's name: the screened hybrid HSE06; DD-r²SCAN, which is r²SCAN with a share of 1/ε∞ = 0.22 of unscreened exact exchange; the middle-range hybrid HISS; or plain r²SCAN, whose gap is too narrow. The cell has 144 sites, on r²SCAN's lattice, with one mean-value k-point and smooth cutoffs centred on 510 eV (HSE06 and HISS) and 540 eV (DD-r²SCAN and r²SCAN). Each charge's start came from a search of many sites, shapes and spins in r²SCAN and HSE06, on an earlier build. HSE06 relaxed those starts. To find two states that a downhill path joins, one charge's structure is then given the other charge and relaxed. Each method relaxed both states at those spins, and followed each along the line through the minima, with closed shells kept unpolarised. Lower electronic states were searched for at both minima's structures, and not at the other points. The points take a looser SCF tolerance than the default, which moved a test's energy by under 0.2 meV. Where the carrier leaves its orbital on the defect, the difference of the two curves is extended as a straight line. Levels have Kumagai and Oba's correction (Phys. Rev. B 89, 195205), and count from that method's own band edges. The ions beyond the cell are added, as a second vibration that a point charge displaces, to the relaxation energies, Huang–Rhys factors, light, barriers and cross-sections. Cross-sections follow Alkauskas, Yan and Van de Walle (Phys. Rev. B 90, 075202), on each method's anharmonic curves. All take HSE06's electron–phonon coupling with the bands within 26 meV of the edge, uncorrected for the cell's charge, and a point charge's Sommerfeld factor at HSE06's harmonic mean mass. That analysis is by our own code. There is no spin–orbit coupling, dispersion term, vibrational entropy or narrowing of the gap by vibrations.", "lab_check": {"result": "This kind missed most of the marks that were set before it was compared with measurements. Only its levels passed. The figures are HSE06's, mostly for Si, Ge and GaN, and no gate oxide or silicon nitride was checked.", "levels": "Passed in HSE06 and DD-r²SCAN, and missed in the other two. 55 of 57 were found, and missed by 0.13 eV on average (10% of the gap), and by up to 0.67. DD-r²SCAN's missed by 0.13, HISS's by 0.18 and r²SCAN's by 0.28. Differences within a host missed by 0.14 eV, which is 90% of their mean size, though those over 0.2 eV had the right sign in 93% of pairs. The only three in oxides (Ga₂O₃ and ZnO) were all about 0.4 eV too shallow (34 to 71% of their depth). HSE06's gaps of GaN and AlN are 8% too narrow, and the other hybrids' 5 to 16% too wide. Oxides' gaps may be further off.", "relaxation_energies": "Missed. 20 were too large by 0.17 eV on average (53% of the measured mean), as an offset and not a factor, and the other hybrids' were larger still. In GaN about 0.07 eV of that comes from how the measured ones are defined. Changes within a host were good to 28%, and those over 0.1 eV had the right sign in 96% of pairs. Ten phonon energies were 37% too low, largely as they leave out the ions beyond the cell.", "light": "Missed. All 16 energies were too low, by 0.45 eV on average (17%; DD-r²SCAN's missed by 12% and HISS's by 11%) and by up to 1.3 in ZnO, though changes over 0.2 eV within a host all had the right sign. Ten widths in GaN were within 11% on average, but their order was unreliable.", "cross_sections": "Missed badly. 30 of 44 got a value. The 16 that release under three times their relaxation energy were off by a median factor of 10, and by up to 10⁵. The other 14 were off by a median factor of about 6,000, and by up to 10¹⁰ or more, nearly all too low, as were all 7 at attractive centres.", "barriers": "Missed. The cross-sections' own had a value for only 11, which missed by 0.02 eV on average, or as much as their size. Of the 16 classical barriers on the curves, 8 were under 0.1 eV, and the rest were 0.12 to 2.3 eV. So a high barrier or a small cross-section here doesn't show that the real capture is slow."}, "known_error": "A random sample, of 69 levels of 25 defects, was repeated in HSE06 in a cell about twice as large, at one k-point. In gaps over 2 eV the levels moved by 0.3% of the gap on average, the relaxation energies by 1.5% of their mean and the barriers by 5% of theirs. In narrower gaps those were 1.3%, 7% and 27%, the last mostly in a few cases. Cross-sections typically moved under twofold, but at worst by over 10⁵ (in Ge). By the later, fuller set of those repeats, about one in nine distances between the minima, and one in seven Huang–Rhys factors, moved by 10% or more. Searching 26 crossings in all coordinates changed their barriers by about 20% of their mean, and lowered 5 by over 0.1 eV. In a small cell, VASP's HSE06 repeated 172 sums of the two relaxation energies to 0.3% of their mean in the wider gaps, and to 0.5% in the narrower. In one more it ended in another electronic state, and was 55% higher. A barrier that rests on an extended curve is rough. Searching 61 defects again, with three times the random moves, found a lower state at 7 of their 183 stable charges (4%).", "definitions": "Q is the mass-weighted distance along the straight line from the higher charge's minimum (x = 0) to the lower's (x = 1). A charge's relaxation energy is its energy at the other's structure above its own minimum. Its phonon energy is from the cell's curvature along Q about that minimum, and its Huang–Rhys factor counts the phonons in its relaxation. A barrier on the curves is the least classical energy at which the two states meet, with the carrier at its band's edge. Tunnelling or a crossing off the line can make a real activation energy far lower, and a repulsive centre's field adds to it. Marcus's is (released − λ)²/4λ, for the mean relaxation energy λ, where the two are within twofold. A capture is inverted if it releases more than the final charge's relaxation energy. Light's energies are vertical ones, between the level and that band's edge. They're given where they lie in the gap and both charges keep the carrier on the defect, and don't show that it glows. A width is at half height, for a Gaussian. It takes one vibration along the line for all those in the cell, and so is narrower than they would give wherever soft and stiff ones both take part. A cross-section is for direct capture by many phonons alone, into one final structure, and is the coefficient over √(3kT/m), with the density-of-states mass. It leaves out capture through excited or hydrogen-like states, other vibrations, Auger capture and light, so a real one can be far larger. The carrier is taken to be in its band, though many oxides trap holes by themselves. A host's atom between the sites, with an empty site beside it, has sometimes just swung aside by about 1 Å, with its bonds whole. A small v is a vacancy.", "notes_with_values_in_HSE06_unless_they_name_another_method": ["In this host HSE06 traps a hole with no defect, about 0.11 eV from its band's edge. So a defect binds one only by as much as its level is deeper than that.", "Some of these results are doubtful; see the notes after them."], "band_gap_eV": {"HSE06": 5.72, "DD-r²SCAN": 6.58, "HISS": 6.58, "r²SCAN": 4.59}, "level_above_valence_band_eV": {"HSE06": 1.68, "DD-r²SCAN": 1.85, "HISS": 2.09, "r²SCAN": 0.75}, "distance_between_the_minima_u½Å": {"HSE06": 5.88, "DD-r²SCAN": 5.94, "HISS": 6.02, "r²SCAN": 5.76}, "longest_move_of_an_atom_Å": {"HSE06": 1.09, "DD-r²SCAN": 1.11, "HISS": 1.13, "r²SCAN": 1.05}, "part_of_each_relaxation_energy_from_ions_beyond_the_cell_eV": 0.28, "states": [{"charge": -1, "net_spin_μB": 0, "structure_in_HSE06": "One O lies between the sites, with 1 O at 1.46 Å and 2 Hf at 2.06 to 2.85 Å. One Nb lies on a 7-fold site of Hf, with 7 O at 1.78 to 2.39 Å. A 7-fold site of Hf is empty, 2.78 Å from the O and 3.10 Å from the Nb. A 3-fold site of O is empty, 1.38 Å from the O and 3.58 Å from the Nb. The two empty sites are 2.04 Å apart. Those two atoms are 3.68 Å apart.", "relaxation_is_a_rough_one_from_an_extended_curve_in": "HSE06, DD-r²SCAN and HISS", "relaxation_energy_eV": {"HSE06": 2.81, "DD-r²SCAN": 2.83, "HISS": 3.48, "r²SCAN": 1.37}, "phonon_energy_meV": {"HSE06": 60, "DD-r²SCAN": 60, "HISS": 65, "r²SCAN": 54}, "Huang_Rhys_factor": {"HSE06": 45.0, "DD-r²SCAN": 46.0, "HISS": 53.0, "r²SCAN": 24.0}}, {"charge": -2, "net_spin_μB": 1, "structure_in_HSE06": "One Nb lies on a 7-fold site of Hf, with 7 O at 1.79 to 2.41 Å. A 7-fold site of Hf is empty, 3.09 Å from the Nb.", "relaxation_energy_eV": {"HSE06": 3.93, "DD-r²SCAN": 4.18, "HISS": 4.09, "r²SCAN": 3.98}, "phonon_energy_meV": {"HSE06": 32, "DD-r²SCAN": 33, "HISS": 34, "r²SCAN": 32}, "Huang_Rhys_factor": {"HSE06": 120.0, "DD-r²SCAN": 120.0, "HISS": 120.0, "r²SCAN": 120.0}}], "electron_capture": {"reaction": "Nb_Hf–v_Hf(-1) + e⁻ → Nb_Hf–v_Hf(-2)", "centre": "repulsive", "energy_released_eV": {"HSE06": 4.04, "DD-r²SCAN": 4.73, "HISS": 4.49, "r²SCAN": 3.84}, "barrier_rests_on_an_extended_curve_in": "HSE06, DD-r²SCAN, HISS and r²SCAN", "barrier_on_the_curves_eV": {"HSE06": 0.05, "DD-r²SCAN": 0.01, "HISS": 0.07, "r²SCAN": 0.02}, "Marcus's_barrier_eV": {"HSE06": 0.03, "DD-r²SCAN": 0.11, "HISS": 0.03}, "emitted_light_eV": {"HSE06": 0.1, "DD-r²SCAN": 0.55, "HISS": 0.39}, "no_cross_section": "No usable electron–phonon coupling was obtained."}, "hole_capture": {"reaction": "Nb_Hf–v_Hf(-2) + h⁺ → Nb_Hf–v_Hf(-1)", "centre": "attractive", "energy_released_eV": {"HSE06": 1.68, "DD-r²SCAN": 1.85, "HISS": 2.09, "r²SCAN": 0.75}, "barrier_rests_on_an_extended_curve_in": "r²SCAN", "Marcus's_barrier_eV": {"HSE06": 0.21, "DD-r²SCAN": 0.19, "HISS": 0.19}, "absorbed_light_that_frees_the_carrier_eV": {"HSE06": 5.62, "DD-r²SCAN": 6.03, "HISS": 6.18}, "no_cross_section": "No usable electron–phonon coupling was obtained."}, "agreement_between_methods": {"the_level_lies": {"in the gap's lower half": "HSE06, DD-r²SCAN, HISS and r²SCAN"}, "the_lower_barrier_on_the_curves_is": {"the electron's": "HSE06, DD-r²SCAN, HISS and r²SCAN"}, "the_electron's_capture_is": {"inverted": "HSE06, DD-r²SCAN and HISS", "not inverted": "r²SCAN"}, "the_hole's_capture_is": {"not inverted": "HSE06, DD-r²SCAN, HISS and r²SCAN"}, "range_of_λ_among_the_hybrids_as_percent_of_its_mean": 12}, "atoms_in_HSE06": {"orbital_that_takes_the_carrier": "By Löwdin's projections at x = 0.5 and one k-point, which can make like atoms differ, it has 52% on O1 (mostly p) and 33% on O2 (mostly p), and 2% on the half of the atoms that is furthest from the defect.", "bonds_and_near_distances_that_change_most_Å_from_-1_to_-2": ["O2–O1 1.461 → 2.566", "O8–O1 4.856 → 3.926", "Hf2–O1 3.041 → 2.215", "Hf3–O1 2.847 → 3.523", "O1–O10 3.275 → 2.676", "O4–O1 3.595 → 3.016", "Hf5–O2 2.350 → 2.154", "Hf1–O2 2.180 → 2.045", "O12–Hf1 2.096 → 2.210"], "columns": "atom | place at x = 0, in Å from the defect's middle | move to x = 1, in Å | moments at x = 0 and 1, in μB | Bader charges likewise", "nearest_atoms": ["Nb1 | 1.12 -1.35 1.67 | -0.01 0.01 -0.01 | 0.00 0.00 | 2.88 2.88", "O1 | 0.00 1.63 -0.17 | -0.09 -0.76 -0.77 | 0.00 0.84 | -0.65 -0.77", "O2 | 0.41 3.03 -0.15 | 0.18 0.17 0.02 | 0.00 0.06 | -0.81 -1.34", "O3 | -0.30 -0.28 1.76 | 0.00 0.03 -0.02 | 0.00 0.00 | -1.13 -1.14", "O4 | 0.76 -1.88 -0.06 | -0.02 -0.01 0.00 | 0.00 0.01 | -1.18 -1.17", "O5 | 0.16 -2.85 2.44 | 0.00 0.01 0.01 | 0.00 0.00 | -1.30 -1.31", "Hf1 | 1.95 1.64 -0.83 | -0.12 0.09 0.01 | 0.00 0.01 | 2.73 2.74", "O6 | 1.98 0.11 3.16 | 0.00 0.00 0.00 | 0.00 0.00 | -1.39 -1.39", "Hf2 | -0.79 1.31 -3.09 | 0.03 -0.06 0.07 | 0.00 0.01 | 2.74 2.76", "O7 | 2.43 0.18 0.59 | -0.04 0.05 0.00 | 0.00 0.00 | -1.40 -1.40", "O8 | -1.88 -2.48 -1.94 | 0.00 0.00 -0.01 | 0.00 0.00 | -1.33 -1.34", "O9 | 2.98 -2.48 0.80 | -0.02 0.03 0.01 | 0.00 0.00 | -1.40 -1.41", "O10 | -2.25 0.28 -2.13 | -0.14 -0.01 -0.05 | 0.00 0.00 | -1.36 -1.35", "O11 | -2.83 0.35 0.74 | -0.01 -0.01 0.01 | 0.00 0.00 | -1.36 -1.36", "Hf3 | -1.59 1.28 2.17 | -0.04 -0.01 0.04 | 0.00 0.00 | 2.78 2.77", "O12 | 2.81 0.14 -2.02 | 0.00 0.01 0.00 | 0.00 0.00 | -1.41 -1.41", "Hf4 | -1.28 4.35 -0.42 | 0.13 -0.06 0.02 | 0.00 0.00 | 2.75 2.77", "Hf5 | 1.32 3.88 1.84 | -0.01 -0.02 -0.06 | 0.00 0.00 | 2.76 2.76"]}, "curves_in_HSE06": {"columns": "x | Q in u½Å | the cell's energy in eV above its own minimum, of Nb_Hf–v_Hf(-1) | of Nb_Hf–v_Hf(-2). Brackets mark a point that the curve leaves out, as one charge's electrons are changing their state there or before it, and a dash one that wasn't obtained.", "points": ["-0.34 | -2.02 | 2.626 | (6.285)", "-0.27 | -1.56 | 1.431 | (5.090)", "-0.19 | -1.09 | 0.632 | (4.290)", "-0.11 | -0.65 | 0.202 | (3.858)", "0.00 | 0.00 | 0.000 | (3.649)", "0.10 | 0.59 | 0.124 | 3.470", "0.20 | 1.18 | 0.428 | 2.563", "0.30 | 1.76 | 0.826 | 1.826", "0.40 | 2.35 | 1.248 | 1.278", "0.50 | 2.94 | 1.637 | 0.874", "0.60 | 3.53 | 1.943 | 0.570", "0.70 | 4.11 | 2.140 | 0.335", "0.80 | 4.70 | 2.246 | 0.158", "0.90 | 5.29 | (2.300) | 0.042", "1.00 | 5.88 | (2.344) | 0.000", "1.19 | 6.97 | (2.479) | 0.163", "1.35 | 7.95 | (2.772) | 0.583", "1.57 | 9.20 | – | 1.391", "1.78 | 10.47 | – | 2.604"]}, "host_crystal": {"primitive_cell_Å": ["5.1136 0.0000 -0.0068", "0.0000 5.1816 0.0000", "-0.8647 0.0000 5.2237"], "supercell_matrix": [[-1, 2, -1], [1, 2, 1], [2, -1, -1]], "nearest_image_Å": 12.4, "means_over_directions_in_r²SCAN": {"optical_permittivity": 4.55, "static_permittivity": 17.6, "mean_longitudinal_optical_phonon_meV": 83}, "masses_of_one_band_and_valley_in_HSE06": {"electron": {"density_of_states": 1.6, "harmonic_mean": 1.3}, "hole": {"density_of_states": 3.1, "harmonic_mean": 2.7}}}, "notes_on_the_results": {"notes_with_values_in_HSE06_unless_they_name_another_method": ["This Nb_Hf–v_Hf(-1) lies 0.03 eV above the lowest that was found at that charge. The level between the two charges' lowest states is at 1.71 eV from the valence band's edge.", "Nb_Hf–v_Hf(-1) is never the lowest charge (a negative U), by at least 0.25 eV: +1 and -3 are equal at 1.81 eV from the valence band's edge.", "At the other charge's structure Nb_Hf–v_Hf(-1) has a lower electronic state than the one whose values are given: by 0.60 eV in r²SCAN (net spin 2 μB).", "Nb_Hf–v_Hf(-2) is never the lowest charge (a negative U), by at least 0.15 eV: +1 and -3 are equal at 1.81 eV from the valence band's edge.", "When the lowest Nb_Hf–v_Hf(-1) was given an electron, it relaxed to a state 2.37 eV above the lowest Nb_Hf–v_Hf(-2).", "In HSE06, DD-r²SCAN, HISS and r²SCAN the carrier changes its orbital on the defect between the minima. The curves keep to one orbital, so barriers beyond that change are less sure.", "In HSE06, DD-r²SCAN and HISS an atom moves by over 0.6 Å, so one straight vibration describes the change only roughly.", "In r²SCAN the relaxation energy of Nb_Hf–v_Hf(-1) is from a calculated point that the curves leave out, where the carrier has partly spread. The extended curve passes above it, at 2.45 eV, since the spreading lowers that point and the extension can overshoot, so the hole's barrier is rough.", "In r²SCAN a curve has a hump between the minima, so the straight line is a poor path, and its barriers, phonon energies and cross-sections may be far off."]}, "run_times": ["HSE06 relaxation and search for lower electronic states in our DFT code, 4 runs (143 atoms): 29 to 56 s each on one H100.", "HSE06 in our DFT code: both charges' relaxations, the points of both curves, and the searches for lower electronic states (143 atoms): 383 s on one H100.", "HSE06 relaxation of the perfect supercell, and band edges in the primitive cell, in our DFT code (144 atoms): 19 s on one H200.", "HSE06 electron–phonon couplings with the band edges in our DFT code (143 atoms): 66 s on one H100.", "DD-r²SCAN in our DFT code: both charges' relaxations, the points of both curves, and the searches for lower electronic states (143 atoms): 536 s on one H100.", "DD-r²SCAN relaxation of the perfect supercell, and band edges in the primitive cell, in our DFT code (144 atoms): 17 s on one H200.", "HISS in our DFT code: both charges' relaxations, the points of both curves, and the searches for lower electronic states (143 atoms): 555 s on one H100.", "HISS relaxation of the perfect supercell, and band edges in the primitive cell, in our DFT code (144 atoms): 49 s on one H200.", "r²SCAN in our DFT code: both charges' relaxations, the points of both curves, and the searches for lower electronic states (143 atoms): 1,955 s on 32 vCPUs (AMD EPYC 9755).", "r²SCAN relaxation of the perfect supercell, and band edges in the primitive cell, in our DFT code (144 atoms): 20 s on 32 vCPUs (AMD EPYC)."]}